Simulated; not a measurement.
{"formula": "InVTe3", "space_group": "P2_1/m", "property": "altermagnetism and spin splitting", "method": {"name": "r²SCAN+rVV10", "program": "dft", "known_error": "Its classing of a given order agreed with a second analysis for all 137 antiferromagnets in our tests, so it is as sure as the calculated order and structure."}, "notes": ["The values leave out spin–orbit coupling.", "The remaining notes are on the crystal's structure and ground state.", "Without a U, the gap in r²SCAN+rVV10 of a compound with moments on an open d shell can be several times too narrow.", "r²SCAN+rVV10 can choose the wrong magnetic order, or give one to a crystal that really has none."], "structure": {"cell": {"a": 7.367, "b": 4.179, "c": 9.494, "beta": 94.15}, "sites": [["In", "2e", 0.1745, 0.25, 0.4026], ["V", "2e", 0.4158, 0.25, 0.871], ["Te", "2e", 0.0699, 0.25, 0.6886], ["Te", "2e", 0.5239, 0.25, 0.3199], ["Te", "2e", 0.7474, 0.25, 0.9879]], "relaxed_in": "r²SCAN+rVV10", "starting_structure": "a calculated one from the Alexandria database"}, "values": {"is_altermagnet": false, "largest_spin_moment_within_a_sphere_μB": 2.06}, "ground_state": {"method": "r²SCAN+rVV10", "program": "dft", "energy_above_hull_meV_per_atom": 55, "magnetic_order": "antiferromagnetic"}, "notes_on_the_results": {"notes": ["In the calculated order, spins are parallel out to 6.81 Å, and opposed in all of the V–V pairs at 7.08 Å and in all at 7.37 Å. The real crystal's pattern can be another.", "It isn't an altermagnet, since a translation takes one spin's atoms to the other's, which makes the two spins' bands the same at every k-point. None of the orders that were searched is one."]}}